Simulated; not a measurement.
{"formula": "LaPS4", "space_group": "I4_1/acd", "property": "point defect", "of": {"defect": "F on S's site", "site": ["S", "32g", 0.095, 0.112, 0.0018]}, "method": {"name": "r²SCAN+rVV10 supercell at one k-point, searched from several starting structures in PBEsol, corrected for its size, and set against HSE06's band edges", "program": "VASP 6.6.1, with our DFT code for the band edges and the permittivity, and pydefect 0.10.1 for the correction", "known_error": "Twenty donors' levels were 0.15 eV from measured ones on average, but the seven deeper than 0.1 eV were 0.4 off and the worst 1.4; formation energies were 0.5 eV off for Schottky and Frenkel pairs, nearly all in halides, and a like calculation of neutral oxygen vacancies was 0.8 eV off."}, "notes": ["The remaining notes are on the crystal's structure and ground state.", "The gap in r²SCAN+rVV10 is typically 20 to 30% too narrow, by our tests."], "caution": "Some of these results are doubtful; see the notes after them.", "values": {"host_band_gap_eV": 3.54, "stable_charges": [1, -1], "further_charges_may_be_stable": true, "transition_levels": [{"charges": "+1/-1", "above_valence_band_eV": 1.81, "below_conduction_band_eV": 1.72}], "formation_energy_with_fermi_level_at_valence_band_top_eV": {"+1": -0.29, "0": 1.61, "-1": 3.34}, "formation_energy_with_fermi_level_in_mid_gap_eV": 1.48, "growth_for_these_energies": {"favours_the_defect": "most", "chemical_potentials_from_elements_at_0_K_eV": {"F": -3.87, "S": -0.33}, "in_equilibrium_with": ["solid LaF₃ from the Materials Project", "solid PS (structure by analogy)"]}, "capture_of_a_carrier": {"charge_before": 0, "captures": "electron", "zero_phonon_line_eV": 1.8, "relaxation_energy_eV": 0.89, "mean_phonon_energy_meV": 38, "huang_rhys_factor": 23.3, "classical_barrier_to_nonradiative_capture_eV": 0.23, "emission_peak_if_radiative_eV": 0.91, "emission_width_at_300_K_eV": 0.55}}, "structure": {"origin_choice": 2, "cell": {"a": 11.003, "c": 19.516}, "sites": [["La", "8a", 0, 0.25, 0.375], ["La", "8b", 0, 0.25, 0.125], ["P", "16e", 0.0363, 0, 0.25], ["S", "32g", 0.0703, 0.0017, 0.8356], ["S", "32g", 0.095, 0.112, 0.0018]], "relaxed_in": "r²SCAN+rVV10", "starting_structure": "a calculated one from the Materials Project"}, "ground_state": {"method": "r²SCAN+rVV10", "program": "our DFT code", "energy_above_hull_meV_per_atom": 0, "magnetic_order": "none"}, "notes_on_the_results": {"notes": ["Charges from +1 to −1 were calculated, in a supercell of 48 atoms whose images lie 11.0 Å apart. There, at one mean-value k-point, away from Γ, VASP relaxed ten defect structures with PBEsol, and then, with r²SCAN+rVV10, the best at each charge that the defect held. A relaxation stops, often at its first step in the second functional, once it is predicted to gain under 4 meV more in the first or 8 meV in the second, and that gain is counted. One that runs out of steps may have up to 50 meV left. The size correction (after Kumagai and Oba) uses a static permittivity of 9.0 to 10.7 by axis. Of two sites it is on the one that is lowest at a charge of +1, by 0.09 eV in PBEsol. Its other charges were started only there, and on another site its levels may differ.", "Aligned by the mean electrostatic potential, HSE06's valence-band top lies 0.39 eV below r²SCAN+rVV10's, and its conduction-band bottom 0.28 eV above r²SCAN+rVV10's, whose gap is 2.86 eV with the supercell's settings. Unless it is said below, a deep level stays put while those edges move, so its depth changes by that edge's shift.", "The level (+1/−1) takes more than one electron at once, but there the charge 0 lies 0.08 eV higher, so near that a negative U isn't shown.", "At a charge of +1, it has 1 P at 1.62 Å, where S had 1 P at 2.04 Å, and lies 0.5 Å off the site. At a charge of −1, it has 2 La at 2.38 Å and 1 P at 2.73 Å, where S had 1 P at 2.04 Å, and lies 1.1 Å off the site.", "At a charge of 0 the defect can capture an electron from the conduction-band bottom, which frees 1.80 eV. The atoms then move, by 4.2 amu^½ Å in mass-weighted distance, and give 0.89 eV to phonons, so the emission peaks at 0.91 eV. Of that relaxation, 0.16 eV is the correction for the cell's size, mostly for the ions' polarisation beyond it. The motion and its forces are only those within the cell. By the forces that set off that motion, the phonons' mean energy is 38 meV, and so the Huang–Rhys factor is 23. That makes the band 0.43 eV wide at half its height in the cold, and 0.55 eV at 300 K. The two states' parabolas cross 0.23 eV up, which is the classical barrier to capture without light. Any error in HSE06's gap passes into these energies. This capture is at the level (0/−1), 1.73 eV above the valence-band top and 1.80 eV below the conduction-band bottom. That isn't among the levels above, since the state at a charge of 0 misses being stable by 0.08 eV where it comes nearest. In that state, with one unpaired electron and 75% of the atoms' spin on one P and two S, it has 2 La at 2.40 Å and 1 P at 2.76 Å, where S had 1 P at 2.04 Å, and lies 1.0 Å off the site. Stiff modes rule the phonons' mean energy, so the Huang–Rhys factor is a lower bound. The electron is taken from its band's edge, though by this method it first traps itself in this crystal, by perhaps 0.23 eV, which would lower the zero-phonon line by as much. In our tests in GaN, this method's emission peaks were 0.15 to 0.9 eV too low.", "Much of the conduction-band bottom lies on La, whose 4f levels r²SCAN+rVV10 misplaces, so the defect's levels are less sure than usual.", "F₂ is taken as no richer than at 1000 K and 1 bar, and all else is at 0 K. With the Fermi level less than 0.29 eV above the valence-band top, or less than 0.20 eV below the conduction-band bottom, its energy is below zero, so it would form until it had pushed the Fermi level back.", "Only the nearest neighbours are listed, so longer bonds may be left out. HSE06 often makes so wide a gap too narrow, by a few tenths of an eV or, in the widest, by over 2 eV, so levels may lie further from one edge or both than is given, and one just inside the true gap may be missed. The edges' error also passes into the formation energies of charged states, and of those with a shallow or localised carrier.", "The remaining notes are on the crystal's structure and ground state.", "Learned potentials relaxed some other structures of this formula and put them higher, and DFT didn't calculate them, so one may still be lower."]}, "run_times": {"this_property": ["Our DFT code, r²SCAN single point (48 atoms, 2×2×2 k-mesh): 24 s on 4 vCPUs (AMD EPYC).", "Our DFT code, r²SCAN single point (48 atoms, 32 k-points): 17 s on 16 vCPUs (AMD EPYC).", "Our DFT code, r²SCAN single point with band energies, 4 runs (48 atoms): from 15 s (2×2×2 k-mesh, bands at 11 k-points) to 32 s (2×2×2 k-mesh, bands at 32 k-points) on 16 vCPUs (AMD EPYC), summing to 81 s.", "Our DFT code, HSE06 single point with band energies (48 atoms, 9 k-points, bands at 2 k-points): 6.1 min on 32 vCPUs (AMD EPYC).", "Our DFT code, r²SCAN DFPT Γ-point phonons, permittivity and Born charges with their ground state (48 atoms, 16 k-points, further k-points of its own for the field's response): 2.8 min on 16 vCPUs (AMD EPYC).", "pydefect, finite-size charge corrections, 11 runs: 2 s each on 4 vCPUs (AMD EPYC), summing to 22 s.", "Its runs, timed or not, include those on the perfect crystal, and any on an element, but not those behind its hull of competing phases."]}}